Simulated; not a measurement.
{"fragment": "Ru(dmbd)(CO)", "formula": "RuC7H10O", "abbreviations": {"dmbd": "2,3-dimethylbutadiene, C6H10"}, "face": "Ru(10-11)", "about": "Part of a network of reactions for the thermal atomic layer deposition of Ru on itself. The slab was cut from the crystal at rev-vdW-DF2's lattice (a = 2.711, c = 4.276 Å), and is 6.5 Å thick, with its lowest 50% of atoms held. In rev-vdW-DF2 its surface energy is 10% above that of the lowest face that was tried, (0001). In rev-vdW-DF2's tests of this slab with Cl, CO and an adatom, a finer k-mesh than the energies' moved an energy of adsorption by up to 0.02 eV (1.0%), a wider cell (where the site was the same) by 0.008 eV (0.4%), and more held layers by 0.09 eV (4.8%), where the percentages are of those energies' mean size.", "method": "Plane-wave PAW DFT. rev-vdW-DF2 made the structures and vibrations, from starts that learned potentials proposed, and r²SCAN+rVV10, optB88-vdW and RPBE are single points on those structures. optB88-vdW is close kin to rev-vdW-DF2, so their agreement shows little, and RPBE has no dispersion, so it binds large fragments too weakly. A star marks what is adsorbed. Each fragment is alone in its cell on a clean face, where a film that grows is crowded and rough. Energies are electronic, with no zero-point energy unless they say so. The slab is Ru56, with its lowest 28 atoms held, in a cell of 0.93 nm² by 25 Å, with a dipole correction. Its k-mesh is 2×2 shifted for structures and 3×3 for energies, which are extrapolated from a Gaussian smearing of 0.2 eV. Each energy had a search for lower electronic states. rev-vdW-DF2's also tested for a magnet, and the other methods have spin only where it found one. Free molecules and solids were relaxed in rev-vdW-DF2 too, in cells and meshes of their own, and each method has one cutoff for them and the slab. Atoms count as bonded within 1.22 times the sum of their covalent radii plus 0.1 Å, and hollows of different stacking aren't told apart. Wavenumbers are with the slab held still, so by the reduced mass the stretch of a bond to one of its atoms is too low, by up to about half where that atom is much the lighter.", "search": "The learned potential PET-MAD relaxed 112 starts, which were made by docking it at random sites. It then tried 96 changes to the lowest. Another learned potential relaxed 144 more starts. DFT relaxed 5 of the proposed structures.", "known_errors": ["Against 9 binding energies of H, O and small molecules on Ru, Rh and Ir, derived from measurements, the mean absolute error was 0.33 eV (29% of the mean size) in rev-vdW-DF2, 0.49 (43%) in r²SCAN+rVV10, 0.33 (29%) in optB88-vdW and 0.29 (25%) in RPBE. In rev-vdW-DF2, all of them were too strong. RPBE's error is mostly that of NH₃ and two alkanes, which it binds too weakly or not at all. In rev-vdW-DF2, 7 differences between them of over 0.2 eV (0.61 on average) were 25% off, and 100% had the right sign. So rev-vdW-DF2 missed our pass mark (0.2 eV and 25%, with differences under 50% off and 85% right in sign). Trends between faces are barely tested. No measured case had a halogen, a precursor or a large ligand, or was on Mo or a compound.", "In all 26 whole reactions that were checked against tabulated enthalpies (of metal halides, carbonyls and RuO₄), all four methods put the way from the gaseous precursor to the film too far uphill, by a mean 1.6 to 1.9 eV a molecule (47% to 57% of the mean size). Their spread doesn't show this error, and how it's shared among the steps is unknown.", "A random 75 early fragments were searched again, about three times as hard and from another seed. In rev-vdW-DF2 that found a state over 0.1 eV lower (3% of a mean formation energy) in 6 of them, by at most 0.8 eV. The larger ones among them had had about 50 to 65 starts on PET-MAD, where later ones have 112."], "first_starts_that_became_something_else_on_PET-MAD": {"Ru(CH3C(CH)C(CH2)CH3)(CO)* + H*": 3, "RuH(CH3C(CH)C(CH2)CH3)(CO)*": 2, "Ru(dmbd)* + CO*": 1, "Ru(CO)* + dmbd*": 1}, "formation_energy_eV": {"reaction": "Ru(solid) + 7 CH4(g) + H2O(g) → Ru(dmbd)(CO)* + 10 H2(g)", "rev-vdW-DF2": 4.59, "r²SCAN+rVV10": 4.98, "optB88-vdW": 4.63, "RPBE": 7.43, "range": "2.84 eV, 53% of their mean size (0.39 eV without RPBE)", "signs": "agree"}, "in_rev-vdW-DF2": {"bonded": "Ru to 4 Ru; C to 1 Ru; C to 3 Ru; C to 2 Ru; O to 1 Ru", "bonds_to_the_slab_Å": {"Ru1–Ru(s)": [2.56, 2.59, 2.65, 2.69], "C10–Ru(s)": [2.48], "C11–Ru(s)": [2.2, 2.37, 2.4], "C18–Ru(s)": [2.11, 2.33], "O19–Ru(s)": [2.22]}, "own_bonds_Å": {"Ru1–C2": 2.15, "Ru1–C5": 2.21, "C2–C5": 1.43, "C5–C6": 1.5, "Ru1–C10": 2.41, "C5–C10": 1.45, "C10–C11": 1.5, "C10–C14": 1.52, "Ru1–C18": 1.95, "C18–O19": 1.24}, "bader_charge_e": -0.69, "bader_charges_e": {"Ru1": 0.36, "C2": -0.15, "C5": -0.07, "C6": 0.02, "C10": -0.11, "C11": -0.31, "C14": 0.02, "C18": 0.46, "O19": -1.1}, "work_function_eV": {"clean": 5.2, "with_it": 4.25}, "d_band_centre_of_the_bonded_atoms_when_clean_eV": -1.38, "largest_move_of_a_slab_atom_Å": 0.1, "wavenumbers_cm-1": "65 94 98 107 134 136 158 169 193 209 215 257 316 319 325 386 399 412 437 459 485 496 548 653 690 703 859 886 955 968 989 999 1021 1081 1143 1149 1261 1303 1343 1351 1360 1408 1413 1421 1430 1451 1455 2538 2638 2880 2881 2935 2936 3009 3015 3024 3107", "poses_and_their_eV_above_it_on_the_structures_mesh": [["Ru to 4 Ru; C to 1 Ru; C to 3 Ru; C to 2 Ru; O to 1 Ru", 0.0], ["Ru to 4 Ru; C to 1 Ru; C to 3 Ru; C to 2 Ru; O to 2 Ru", 0.08], ["Ru to 4 Ru; C to 3 Ru; O to 1 Ru", 0.16], ["Ru to 4 Ru; C to 2 Ru; C to 1 Ru (×2)", 0.3]], "structure_Å": "Ru1 0.00 0.00 1.67; C2 0.05 0.35 3.80; H3 1.01 0.42 4.30; H4 -0.61 -0.44 4.18; C5 -0.48 1.53 3.19; C6 0.32 2.81 3.23; H7 1.35 2.61 3.56; H8 -0.14 3.51 3.95; H9 0.38 3.32 2.26; C10 -1.74 1.45 2.48; C11 -2.25 2.61 1.68; H12 -3.37 2.71 1.82; H13 -1.81 3.60 2.01; C14 -2.84 0.52 3.00; H15 -2.50 -0.51 3.19; H16 -3.25 0.93 3.93; H17 -3.66 0.44 2.27; C18 1.89 -0.45 1.59; O19 2.98 -0.33 2.17; Ru(s) 1.24 1.33 -0.25; Ru(s) 1.32 -1.39 -0.21; Ru(s) -1.40 1.42 0.03; Ru(s) -1.35 -1.43 0.04; Ru(s) -3.63 2.70 -0.24; Ru(s) -1.37 4.07 0.00; Ru(s) 3.59 0.00 0.05"}, "run_times": ["a search for a fragment's poses with the learned potential PET-MAD (75 atoms): 920 s on 16 vCPUs (AMD EPYC).", "relaxations with a learned potential, and not DFT (75 atoms): 32 s on one shared H100.", "rev-vdW-DF2 relaxation of a slab, 6 runs (56 to 75 atoms): 27 to 451 s each on 16 vCPUs (AMD EPYC, Intel Xeon).", "rev-vdW-DF2 single point on a slab, with a search for lower electronic states, 4 runs (56 to 75 atoms): 19 to 386 s each on 16 vCPUs (AMD EPYC).", "r²SCAN+rVV10 single point on a slab, with a search for lower electronic states, 2 runs (56 to 75 atoms): 107 to 165 s each on 16 vCPUs (AMD EPYC).", "optB88-vdW single point on a slab, with a search for lower electronic states, 2 runs (56 to 75 atoms): 68 to 137 s each on 16 vCPUs (Intel Xeon).", "RPBE single point on a slab, with a search for lower electronic states, 2 runs (56 to 75 atoms): 29 to 50 s each on 16 vCPUs (AMD EPYC, Intel Xeon).", "rev-vdW-DF2 force constants of an adsorbate by finite differences in the DFT code, 4 runs (75 atoms): 382 to 476 s each on 16 vCPUs (AMD EPYC, Intel Xeon)."]}